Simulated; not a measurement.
{"formula": "AuAsP2O8", "space_group": "C2/m", "property": "Bader charges", "method": {"name": "r²SCAN, with Bader's analysis of the density", "program": "our DFT code", "known_error": "In our tests on over 100 crystals, our DFT code's and VASP's mean charges of an element differed by 0.01 e in the median, and by about 0.3 e at most, in perchlorates, where our DFT code's match a calculation with all the electrons."}, "notes": ["A Bader charge is not an oxidation state: in a salt it's usually smaller, and in an alloy it also counts how the atoms share the space.", "Our own script averages the atoms' charges, and gives any maximum of the density on a bond between two like atoms of a non-metal or metalloid to those atoms.", "The values leave out spin–orbit coupling.", "The remaining notes are on the crystal's structure and ground state.", "In our tests on compounds of Rh, Ir, Pd, Pt or Au with oxygen or a halogen, the gap in r²SCAN was typically 30 to 50% narrower than HSE06's, which may itself be too wide.", "With spin–orbit coupling a gap in r²SCAN is usually too narrow, so it needn't be nearer the real one than the gap without."], "structure": {"cell": {"a": 7.888, "b": 5.004, "c": 8.444, "beta": 99.98}, "sites": [["Au", "2a", 0, 0, 0], ["As", "2c", 0, 0, 0.5], ["P", "4i", 0.3206, 0, 0.3192], ["O", "4i", 0.2163, 0, 0.4584], ["O", "4i", 0.2267, 0, 0.1517], ["O", "8j", 0.0585, 0.2512, 0.6552]], "relaxed_in": "r²SCAN", "starting_structure": "a calculated one from the Alexandria database"}, "values": {"mean_charges_e": {"Au": 0.63, "As": 3.09, "P": 3.9, "O": -1.44}, "mean_basin_volumes_Å3": {"Au": 31.0, "As": 5.4, "P": 2.8, "O": 14.4}}, "ground_state": {"method": "r²SCAN", "program": "our DFT code", "energy_above_hull_meV_per_atom": 49, "magnetic_order": "none"}, "notes_on_the_results": {"notes": ["The basins leave out 4% of the cell, where the density is under 0.001 electrons per bohr³."]}, "run_times": {"this_property": ["Our DFT code, r²SCAN single point with Bader charges (12 atoms, 256 k-points): 20 s on 4 vCPUs (AMD EPYC)."]}}